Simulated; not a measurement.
{"formula": "Pd7CuAs2", "space_group": "I4/mmm", "property": "electric field gradients and quadrupole couplings", "method": {"name": "r²SCAN", "program": "dft", "known_error": "In our tests on 74 crystals, 83 quadrupole couplings of various elements lay typically 10% from the measured ones, and within 25% four times in five, though small ones can be far off."}, "notes": ["The gradients are for atoms at rest. Vzz is the tensor's principal value of largest size. A coupling is the size of eQVzz/h, for the isotope's tabulated quadrupole moment Q (Stone, IAEA, INDC(NDS)-0833, 2021). A site's number counts its element's sites in the structure's order."], "caution": "Some of these results are doubtful; see the notes after them.", "structure": {"cell": {"a": 3.973, "c": 19.873}, "sites": [["Pd", "2a", 0, 0, 0], ["Pd", "4d", 0, 0.5, 0.25], ["Pd", "8g", 0, 0.5, 0.0952], ["Cu", "2b", 0, 0, 0.5], ["As", "4e", 0, 0, 0.1687]], "relaxed_in": "r²SCAN", "starting_structure": "a calculated one from the Alexandria database"}, "values": {"sites": {"Pd1": {"Vzz_1e21_V_per_m2": null}, "Pd2": {"Vzz_1e21_V_per_m2": null}, "Pd3": {"Vzz_1e21_V_per_m2": null}, "Cu": {"Vzz_1e21_V_per_m2": 0.59, "asymmetry": 0.0, "Vzz_axis": "along c", "isotope": "63Cu", "quadrupole_coupling_size_MHz": 3.15, "highest_NQR_line_MHz": 1.57}, "As": {"Vzz_1e21_V_per_m2": -1.52, "asymmetry": 0.0, "isotope": "75As", "quadrupole_coupling_size_MHz": 11.4, "highest_NQR_line_MHz": 5.71}}}, "ground_state": {"method": "r²SCAN", "program": "dft", "energy_above_hull_meV_per_atom": 42, "magnetic_order": "none"}, "notes_on_the_results": {"notes": ["In 10²¹ V/m², Vzz comes out as −1.0 (asymmetry 0.00) at Pd1, +1.05 (asymmetry 0.00) at Pd2 and −2.52 (asymmetry 0.88) at Pd3. That isn't given as a value, since it's what is left of large parts that cancel, on which our codes have disagreed.", "At Cu, a coarser mesh of k-points changes the gradient by 10%.", "By Löwdin's projections, Cu's d orbitals hold 9.78 electrons, and dxy + dx²−y² − (dxz + dyz)/2 − dz² is +0.01, with z along the axis of Vzz. These counts move charge from anions to cations, so they compare only between sites with like neighbours, and to about 0.03 electron. A positive imbalance makes Vzz more positive, but uneven p orbitals, which aren't counted, often outweigh it.", "At As, a coarser mesh of k-points may change the gradient by up to a quarter, or by 0.04 × 10²¹ V/m² where it is small.", "Where the asymmetry is near 1, Vzz's sign and axis say little."]}, "run_times": {"this_property": ["r²SCAN single point with electric field gradients (10 atoms, 2,700 k-points): 17 s on 16 vCPUs (AMD EPYC).", "r²SCAN single point with electric field gradients (10 atoms, 1,152 k-points): 33 s on 4 vCPUs (AMD EPYC).", "r²SCAN single point (10 atoms, 675 k-points): 30 s on 4 vCPUs (AMD EPYC).", "Together these used 8.7 vCPU-minutes."]}}